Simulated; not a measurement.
{"formula": "Ba3(BO3)2", "space_group": "R-3c", "property": "electric field gradients and quadrupole couplings", "method": {"name": "r²SCAN", "program": "dft", "known_error": "In our tests on 74 crystals, 83 quadrupole couplings of various elements lay typically 10% from the measured ones, and within 25% four times in five, though small ones can be far off."}, "notes": ["The gradients are for atoms at rest. Vzz is the tensor's principal value of largest size. A coupling is the size of eQVzz/h, for the isotope's tabulated quadrupole moment Q (Stone, IAEA, INDC(NDS)-0833, 2021).", "The remaining notes are on the crystal's structure and ground state.", "The gap in r²SCAN is typically 20 to 30% too narrow, by our tests."], "caution": "The crystal's structure or ground state is in some doubt; see the notes after the results.", "values": {"sites": {"Ba": {"Vzz_1e21_V_per_m2": 15.7, "asymmetry": 0.1, "isotope": "137Ba", "quadrupole_coupling_size_MHz": 89.6, "highest_NQR_line_MHz": 44.9}, "B": {"Vzz_1e21_V_per_m2": 2.65, "asymmetry": 0.0, "Vzz_axis": "along c", "isotope": "11B", "quadrupole_coupling_size_MHz": 2.6, "highest_NQR_line_MHz": 1.3}, "O": {"Vzz_1e21_V_per_m2": -5.54, "asymmetry": 0.79, "isotope": "17O", "quadrupole_coupling_size_MHz": 3.43, "highest_NQR_line_MHz": 0.94}}}, "structure": {"cell": {"a": 9.518, "c": 13.515}, "sites": [["Ba", "18e", 0.3487, 0, 0.25], ["B", "12c", 0, 0, 0.114], ["O", "36f", 0.0059, 0.1491, 0.3864]], "relaxed_in": "r²SCAN", "starting_structure": "a calculated one from the Materials Project"}, "ground_state": {"method": "r²SCAN", "program": "dft", "energy_above_hull_meV_per_atom": 7, "magnetic_order": "none"}, "notes_on_the_results": {"notes": ["By Löwdin's projections, B's p orbital along the axis of Vzz holds 0.54 electrons, and the two across it 0.65 each on average. These counts move charge from anions to cations, so they compare only between sites with like neighbours, and to about 0.03 electron. In our tests an imbalance of under 0.2 electron followed the gradient poorly.", "The remaining notes are on the crystal's structure and ground state.", "The crystal lies 7 meV per atom above another structure of this formula, one from our own calculations in space group C2/c."]}, "run_times": {"this_property": ["r²SCAN single point with electric field gradients (22 atoms, 112 k-points): 15 s on 4 vCPUs (AMD EPYC).", "r²SCAN single point (22 atoms, 112 k-points): 22 s on 4 vCPUs (AMD EPYC).", "Together these used 2.5 vCPU-minutes."]}}